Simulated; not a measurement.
{"formula": "NiGaAm3S7", "space_group": "P6_3", "property": "orbital make-up of the electronic states", "method": {"name": "r²SCAN, with Löwdin's projections of the states", "program": "our DFT code", "known_error": "In our tests on 61 crystals, our DFT code and VASP agreed within 0.05 eV on a centre and 1 point on a share nine times in ten, but another choice of orbitals often changes a share by 10 to 60% of itself, and typically moves a centre by 0.1 eV, or by 0.3 for an early metal's d and 0.7 for a metal's p."}, "notes": ["Our DFT code projects the states on free atoms' orbitals, made orthogonal by Löwdin's method, and our own script averages over energy, so counts and shares are approximate.", "A shell's centre is the mean energy of the middle 80% of its filled states, over all its element's atoms, and its marks are the means around their 10% and 90% points. Its count includes its share of the bonds, so a formally empty shell has one too.", "Energies are from the valence-band top, and states are counted down to −12 eV, or −17 for Ga 4s, Ga 4p, Am 6d and S 3p. A shell may have gaps between its marks, so its centre is a mean and needn't be a level. Weight in a distant band can pull a mark far out, and the centre too.", "In reality the 5f states of Am are much changed by spin–orbit coupling and by correlation, which are left out, so their figures are only a rough guide.", "The shares of the highest filled and the lowest empty state are means over any states that are degenerate with them. Those within 0.3 eV can differ, since a flatter band nearby can outweigh that state.", "The rest of the states lies in shells that aren't named, such as most elements' outer s, or in no orbital, as between the atoms. Most metals' empty p shells aren't projected on, so their neighbours' counts and shares take in part of that weight.", "The d shell of Am is wide enough to take in part of the neighbours' states, so its weight in the filled states can be too high.", "The remaining notes are on the crystal's structure and ground state.", "Nearly all the compounds of Am from which the hull is built are copies of like elements' compounds, so a missing competing phase is likelier than usual.", "A partly filled 5f shell has several states in r²SCAN, and a calculation can end in one that is up to 0.1 eV per atom above the lowest, with another gap and another ranking of the magnetic orders. In our tests against measurement, r²SCAN bound trivalent americium too weakly, by about 0.8 eV for each Am atom, and tetravalent by 0.4. So it can make americium divalent where it really isn't.", "The ground state's moments on americium are the spins alone, without the orbital moments that spin–orbit coupling brings. In trivalent americium, the usual kind, the orbital moment cancels the spin, so americium may really have no moment.", "r²SCAN puts the filled 5f levels of americium too high and the empty ones too low, so the real gap may be much wider than r²SCAN's.", "With spin–orbit coupling a gap in r²SCAN is usually too narrow, so it needn't be nearer the real one than the gap without.", "r²SCAN can choose the wrong magnetic order, or give one to a crystal that really has none."], "caution": "The crystal's structure or ground state is in some doubt; see the notes after the results.", "values": {"filled_shells": {"Ni 3d": {"electrons_per_atom": 8.5, "centre_eV": -2.57, "lower_mark_eV": -4.5, "upper_mark_eV": -1.1}, "Ga 4s": {"electrons_per_atom": 0.9, "centre_eV": -7.89, "lower_mark_eV": -13.3, "upper_mark_eV": -4.2}, "Ga 4p": {"electrons_per_atom": 1.6, "centre_eV": null, "lower_mark_eV": null, "upper_mark_eV": -2.2}, "Am 6d": {"electrons_per_atom": 1.9, "centre_eV": null, "lower_mark_eV": null, "upper_mark_eV": -1.5}, "Am 5f": {"electrons_per_atom": 6.4, "centre_eV": -0.83, "lower_mark_eV": -1.9, "upper_mark_eV": -0.3}, "S 3p": {"electrons_per_atom": 4.6, "centre_eV": -2.79, "lower_mark_eV": -4.9, "upper_mark_eV": -1.1}}, "shares_within_0.3_eV_of_the_valence_band_top_percent": {"Am 5f": 70, "S 3p": 22, "Am 6d": 3, "Ni 3d": 2, "the rest": 2}, "shares_within_0.3_eV_of_the_conduction_band_bottom_percent": {"Am 5f": 68, "S 3p": 25, "Am 6d": 3, "Ni 3d": 2, "the rest": 2}, "shares_of_the_highest_filled_state_percent": {"Am 5f": 57, "S 3p": 34, "Ni 3d": 3, "Am 6d": 3, "the rest": 2}, "shares_of_the_lowest_empty_state_percent": {"Am 5f": 74, "S 3p": 19, "Am 6d": 3, "Ni 3d": 2, "the rest": 2}, "other_spins_edge_below_the_valence_band_top_eV": 0.43, "other_spins_edge_above_the_conduction_band_bottom_eV": 0.93, "top_and_bottom_have_opposite_spins": false}, "structure": {"cell": {"a": 9.768, "c": 6.229}, "sites": [["Ni", "2a", 0, 0, 0], ["Ga", "2b", "1/3", "2/3", 0.0913], ["Am", "6c", 0.1464, 0.7705, 0.6617], ["S", "2b", "1/3", "2/3", 0.454], ["S", "6c", 0.0911, 0.5194, 0.9415], ["S", "6c", 0.0942, 0.871, 0.26]], "relaxed_in": "r²SCAN", "starting_structure": "a guess, made by putting other elements into another crystal's structure, with its cell estimated from like compounds, by learned potentials and a fit to DFT's volumes"}, "ground_state": {"method": "r²SCAN", "program": "our DFT code", "energy_above_hull_meV_per_atom": 27, "magnetic_order": "ferrimagnetic"}, "notes_on_the_results": {"notes": ["Part of Ga 4p lies far down, among the s bands, which pull its lower mark down to −12.4 eV, and can pull its centre too, which comes out at −6.31 eV, so neither is given as a value.", "Part of Am 6d lies far down, among the s bands, which pull its lower mark down to −12.7 eV, and can pull its centre too, which comes out at −5.11 eV, so neither is given as a value.", "The remaining notes are on the crystal's structure and ground state.", "In its magnetic order, a distortion shifts atoms by up to 0.02 Å, which is averaged out in the structure that is given."]}, "run_times": {"this_property": ["Our DFT code, r²SCAN single point with density of states (24 atoms, 80 k-points, 441-point k-mesh for the density of states, spin-polarised): 10 min on 16 vCPUs (Intel Xeon)."]}}